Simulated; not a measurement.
{"formula": "Sn3GeTe4", "space_group": "R3m", "property": "spontaneous polarisation and its reversal", "method": {"name": "r²SCAN+rVV10, with a search for a non-polar structure from which the Berry phase could be followed, at 0 K", "program": "The DFT code, with our own scripts for that search", "known_error": "In our tests on eight crystals a second program repeated the reference's energy within about 4 meV per atom, but those references all had sound paths to their crystals, and lay less than 200 meV per atom above them."}, "notes": ["The reference was relaxed with its symmetry held, and is given with its own axes, origin and order of sites.", "The search went on to far references, which take a large shear, or a shift of over 1.2 Å for some atom or 0.56 Å as a root mean square.", "The values leave out spin–orbit coupling.", "The remaining notes are on the crystal's structure and ground state.", "The ground state's two gaps alone don't show whether spin–orbit coupling has inverted the bands.", "With spin–orbit coupling a gap in r²SCAN+rVV10 is usually too narrow, unless the bands are inverted, so it needn't be nearer the real one than the gap without."], "caution": "The crystal's structure or ground state is in some doubt; see the notes after the results.", "values": {"spontaneous_polarisation_μC_per_cm2": null, "switching_barrier_upper_bound_meV_per_atom": null, "polar_well_depth_upper_bound_meV_per_atom": 19.0, "ideal_switching_field_upper_bound_MV_per_cm": null, "reference_energy_above_the_crystal_meV_per_atom": 19.0, "reference_structure": {"space_group": "Pm-3m", "cell": {"a": 6.24}, "sites": [["Sn", "3c", 0, 0.5, 0.5], ["Ge", "1a", 0, 0, 0], ["Te", "1b", 0.5, 0.5, 0.5], ["Te", "3d", 0.5, 0, 0]]}}, "structure": {"cell": {"a": 8.819, "c": 11.111}, "sites": [["Sn", "9b", 0.1669, 0.8331, 0], ["Ge", "3a", 0, 0, 0.6442], ["Te", "3a", 0, 0, 0.1822], ["Te", "9b", 0.1613, 0.8387, 0.518]], "relaxed_in": "r²SCAN+rVV10", "starting_structure": "an ordered model of a disordered alloy, made by putting other elements into a structure from the Materials Project or the Crystallography Open Database and relaxing it with the learned potential PET-OMat"}, "ground_state": {"method": "r²SCAN+rVV10", "program": "dft", "energy_above_hull_meV_per_atom": 19, "magnetic_order": "none"}, "notes_on_the_results": {"notes": ["No polarisation or barrier is given. The reference is a non-polar structure halfway to the reversed crystal, but it has no gap, or one under 0.15 eV, in r²SCAN+rVV10 (whose gaps are usually too narrow). Each atom is taken straight to a nearby place of its kind in the reversed copy, so routes on which a group turns far, and most on which layers slide, aren't tried.", "A far one, in space group C2/m, lies 293 meV per atom above the crystal. It gives no polarisation, since it has no gap, or one under 0.15 eV, in r²SCAN+rVV10 (whose gaps are usually too narrow).", "The remaining notes are on the crystal's structure and ground state.", "In r²SCAN+rVV10, a gap as narrow as this crystal's is often half the real one, or less."]}, "run_times": {"this_property": ["r²SCAN+rVV10 relaxation, 5 runs (8 atoms): from 4 s (196 k-points, 4 steps) to 18 s (160 k-points, 8 steps) on 16 vCPUs (AMD EPYC), summing to 66 s.", "r²SCAN+rVV10 single point with band energies, 2 runs (8 atoms, 108 k-points): 8 s (bands at 70 k-points) and 12 s (bands at 374 k-points) on 16 vCPUs (AMD EPYC).", "r²SCAN+rVV10 single point with band energies, 3 runs (8 atoms, 108 k-points): from 10 s (bands at 17 k-points) to 11 s (bands at 29 k-points) on 4 vCPUs (AMD EPYC), summing to 32 s.", "r²SCAN+rVV10 single point (8 atoms, 392 k-points): 11 s on 16 vCPUs (AMD EPYC).", "Together these used 28 vCPU-minutes."]}}